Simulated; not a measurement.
{"reaction": "CrO2(OiPr)2 → CrO2H(OiPr) + Me2CO", "what": "β-Hydride elimination from OiPr in diisopropoxodioxochromium, in the gas", "ligands": {"OiPr": "isopropoxo"}, "about": "Each species is calculated as one uncharged molecule in vacuum, in its lowest form found, whatever its form in a real solid, liquid or vapour. Molecules are chosen to fill series, and some have never been made.", "series": ["β-Hydride elimination from OiPr in MO2(OiPr)2, in the gas", "β-Hydride elimination from X in CrO2X2, in the gas"], "method": {"program": "The DFT code, in Gaussian basis sets, with all electrons and scalar relativity (X2C).", "structures": "Shapes, conformers and spins were searched with the learned potential OrbMol-v2. The lowest few of each spin were then relaxed in PBE0-D3(BJ), which also gave the harmonic vibrations. That used x2c-TZVPPall on C and H, and the energies' basis on other atoms.", "energies": "Single points on those structures, each with a search for lower electronic states, in x2c-TZVPPall (quadruple zeta from K on) with added diffuse functions, and with no counterpoise correction. Open shells are unrestricted, and so is a singlet where that lowers it. Each species has the spin that is lowest in ωB97M-V, which is the main method. ωB97M(2) is a double hybrid.", "CCSD(T)": "On restricted Hartree–Fock orbitals, in x2c-TZVPPall, plus MP2's change on going to x2c-QZVPPall with added diffuse functions. Hf to Hg instead have cc-pwCVTZ-PP and cc-pwCVQZ-PP, with core potentials. The valence is correlated, with any shells just under it, and the rest is frozen. It isn't extrapolated to a complete basis.", "thermal_terms": "An ideal gas at 1 bar, of rigid rotors with PBE0-D3(BJ)'s unscaled harmonic vibrations. The entropy of modes under about 100 cm⁻¹ is damped by Grimme's formula. Only one conformer counts, so entropies and free energies of floppy molecules are rough. All the methods share these terms, and the spin–orbit shift.", "charges_and_bond_orders": "Intrinsic charges and spin populations come from the DFT code's own form of intrinsic atomic orbitals, and bond orders are Wiberg–Mayer indices in similar orbitals.", "spin_orbit_coupling": "Only degenerate radicals' first-order lowering is counted, from their PBE0 orbitals, or for a free atom from the DFT code's built-in PBE atom."}, "check_against_measurements": "This kind of step is unchecked, as the check had no such case. On 16 measured enthalpies of reductive elimination (of H2, CH4, SiH4 or a halogen, mostly from groups 13 and 14), ωB97M-V is off by a mean of 11 kJ/mol (3.7%), and passes the marks that were set beforehand.", "check_of_the_search": "Of 139 random reactions that were searched again, with 2.5 times the effort and other random starts, 0 of 263 species and 2 of 32 saddles came out over 4 kJ/mol lower. The largest fall in a barrier was 41 kJ/mol (13%). The reaction enthalpies moved by a mean of 0.1 kJ/mol (0.04%). That leaves out 1 whose repeat hadn't ended.", "products_less_reactants": {"enthalpy_at_298_K_kJ_per_mol": {"ωB97M-V": 117.1, "PBE0-D3(BJ)": 138.0, "r²SCAN-D4": 156.4, "ωB97M(2)": 145.0, "CCSD(T)": 131.8}, "agreement": "The 5 values agree on its sign. They span 39 kJ/mol, or 34% of ωB97M-V's.", "its_parts_kJ_per_mol": {"ωB97M-V electronic energy": 134.7, "spin–orbit shift": 0.0, "PBE0-D3(BJ) zero-point energy": -20.0, "heating to 298 K": 2.4}, "PBE0-D3(BJ)_entropy_at_298_K_J_per_mol_K": 197, "ωB97M-V_Gibbs_energy_at_1_bar_kJ_per_mol": {"298 K": 58, "500 K": 18, "700 K": -22}, "D3(BJ)_dispersion's_part_of_PBE0's_value_kJ_per_mol": 13.6}, "barrier": {"path": "One step, in the reactant's spin, in which a hydrogen moves from the ligand's β carbon to the centre, through a four-membered ring. No other mechanism was searched, and one may be faster.", "search": "It's the lowest found in 32 tries with the learned potential OrbMol-v2, refined in PBE0-D3(BJ). It was followed downhill to both sides in PBE0-D3(BJ) too.", "check_against_measurements": "This reaction counts as unchecked, as the check had too few cases like it. A check on 9 measured activation energies (of β-hydride elimination from alkyls of B, Al and Ga, and of the decay of SiH4, Si2H6 and GeH4) missed its marks, as only 5 gave a saddle in PBE0. With ωB97M-V added for such saddles, 9 of the same cases give one, and ωB97M-V is off by a mean of 10 kJ/mol (6.3%), and most on Si2H6, whose saddle lies under its products. Its changes between like molecules are 83% off, and too few are clear for a verdict.", "from_the_separate_reactants_to_the_saddle_without_tunnelling": {"enthalpy_at_298_K_kJ_per_mol": {"ωB97M-V": 179.4, "PBE0-D3(BJ)": 192.3, "r²SCAN-D4": 196.2, "ωB97M(2)": 181.4, "CCSD(T)": 178.5}, "agreement": "The 5 values agree on its sign. They span 18 kJ/mol, or 10% of ωB97M-V's.", "its_parts_kJ_per_mol": {"ωB97M-V electronic energy": 195.0, "spin–orbit shift": 0.0, "PBE0-D3(BJ) zero-point energy": -15.9, "heating to 298 K": 0.3}, "PBE0-D3(BJ)_entropy_at_298_K_J_per_mol_K": 7, "ωB97M-V_Gibbs_energy_at_1_bar_kJ_per_mol": {"298 K": 177, "500 K": 175, "700 K": 174}, "D3(BJ)_dispersion's_part_of_PBE0's_value_kJ_per_mol": -2.0}, "saddle_in_PBE0-D3(BJ)": {"imaginary_wavenumber_cm⁻¹": 239, "breaking": [{"bond": "C–H", "length_Å": 1.903, "order": 0.13}, {"bond": "Cr–O", "length_Å": 2.151, "order": 0.25}], "forming": [{"bond": "Cr–H", "length_Å": 1.604, "order": 0.57}], "moving_hydrogen's_intrinsic_charge_e": -0.17, "centre's_intrinsic_charge_e": 1.37, "atoms_Å": "Cr 0.000 0.000 0.000; O -0.474 1.480 0.036; O -0.467 -0.679 -1.312; C 2.768 -1.547 -1.294; C 2.822 -0.736 -0.016; C 4.106 0.066 0.097; O 1.764 0.194 0.044; H 1.843 -2.123 -1.355; H 2.817 -0.888 -2.163; H 3.608 -2.243 -1.338; H 2.753 -1.411 0.843; H 4.969 -0.603 0.107; H 4.202 0.748 -0.750; H 4.109 0.654 1.015; C -1.043 -1.398 3.084; C -0.631 -1.877 1.728; C -1.495 -2.895 1.059; O 0.512 -1.636 1.299; H -0.856 -2.222 3.782; H -0.448 -0.542 3.389; H -2.106 -1.167 3.126; H -1.327 -0.351 0.830; H -1.362 -3.836 1.605; H -2.549 -2.628 1.116; H -1.192 -3.036 0.025"}}, "rates": {"method": "Transition-state theory for this one path, with no tunnelling or recrossing. It's capped where the step or its reverse would outrun the collisions of hard spheres 5 Å across. It's the forward rate alone, in the high-pressure limit, so a small molecule at a reactor's pressure can be far slower, and a surface far faster. The rates aren't checked against measurements, and an error of 10 kJ/mol changes one 8-fold at 300 °C. The methods share their entropies, whose error can be tenfold too, and isn't in the spread.", "200 °C": {"log10_of_the_rate_per_s": {"ωB97M-V": -6.4, "PBE0-D3(BJ)": -7.8, "r²SCAN-D4": -8.3, "ωB97M(2)": -6.6, "CCSD(T)": -6.3}, "spread_across_methods_in_powers_of_ten": 2.0, "in_ωB97M-V": {"set_by": "the saddle", "ΔH_kJ_per_mol": 179, "log10_of_the_prefactor_of_exp(−ΔH/RT)_per_s": 13.4}}, "300 °C": {"log10_of_the_rate_per_s": {"ωB97M-V": -2.9, "PBE0-D3(BJ)": -4.0, "r²SCAN-D4": -4.4, "ωB97M(2)": -3.0, "CCSD(T)": -2.8}, "spread_across_methods_in_powers_of_ten": 1.6, "in_ωB97M-V": {"set_by": "the saddle", "ΔH_kJ_per_mol": 179, "log10_of_the_prefactor_of_exp(−ΔH/RT)_per_s": 13.5}}, "400 °C": {"log10_of_the_rate_per_s": {"ωB97M-V": -0.4, "PBE0-D3(BJ)": -1.4, "r²SCAN-D4": -1.7, "ωB97M(2)": -0.5, "CCSD(T)": -0.3}, "spread_across_methods_in_powers_of_ten": 1.4, "in_ωB97M-V": {"set_by": "the saddle", "ΔH_kJ_per_mol": 179, "log10_of_the_prefactor_of_exp(−ΔH/RT)_per_s": 13.6}}}, "species": [{"species": "CrO2(OiPr)2", "name": "diisopropoxodioxochromium", "formula": "C6H14CrO4", "spin": "singlet", "starts_relaxed": {"by the learned potential": 32, "by DFT, until clearly higher": 3}, "in_PBE0-D3(BJ)": {"bonds_to_the_centre": [{"ligand": "O", "count": 2, "distances_Å": {"Cr–O": 1.553}, "bond_order": 1.8, "relaxed_force_constant_N_per_m": 855, "ligand's_intrinsic_charge_e": -0.48}, {"ligand": "OiPr", "count": 2, "distances_Å": {"Cr–O": 1.726}, "bond_order": 0.89, "relaxed_force_constant_N_per_m": 429, "ligand's_intrinsic_charge_e": -0.27}], "angles_degrees": {"O–Cr–O": [108, 109, 110, 112]}, "centre's_charge_e": {"intrinsic": 1.5, "Bader": 2.19}, "dipole_moment_D": 3.63, "highest_filled_level_eV": -8.34, "orbital_gap_eV": 5.29, "zero_point_energy_kJ_per_mol": 536.9, "entropy_at_298_K_J_per_mol_K": 489, "strongest_harmonic_infrared_bands_[cm⁻¹,km/mol]": [[882, 107], [994, 335], [1096, 196], [1121, 158], [1131, 233]], "atoms_Å": "Cr 0.000 0.000 0.000; O -1.102 1.031 -0.366; O 0.472 -0.822 -1.230; C 3.595 1.597 0.783; C 2.697 0.386 0.664; C 2.887 -0.602 1.796; O 1.348 0.855 0.656; H 3.414 2.292 -0.037; H 3.412 2.114 1.726; H 4.642 1.290 0.753; H 2.877 -0.117 -0.294; H 3.915 -0.968 1.803; H 2.684 -0.122 2.755; H 2.219 -1.458 1.688; C -0.860 -0.071 3.342; C -1.570 -0.760 2.196; C -2.257 -2.041 2.614; O -0.625 -1.096 1.178; H -0.108 -0.733 3.775; H -0.367 0.843 3.007; H -1.579 0.193 4.120; H -2.301 -0.074 1.753; H -1.533 -2.738 3.041; H -3.018 -1.828 3.366; H -2.736 -2.518 1.759"}}, {"species": "CrO2H(OiPr)", "name": "hydrido(isopropoxo)dioxochromium", "formula": "C3H8CrO3", "spin": "singlet", "starts_relaxed": {"by the learned potential": 32, "by DFT, until clearly higher": 3}, "in_PBE0-D3(BJ)": {"bonds_to_the_centre": [{"ligand": "O", "count": 2, "distances_Å": {"Cr–O": 1.548}, "bond_order": 1.83, "relaxed_force_constant_N_per_m": 878, "ligand's_intrinsic_charge_e": -0.47}, {"ligand": "H", "count": 1, "distances_Å": {"Cr–H": 1.554}, "bond_order": 0.74, "relaxed_force_constant_N_per_m": 234, "ligand's_intrinsic_charge_e": -0.15}, {"ligand": "OiPr", "count": 1, "distances_Å": {"Cr–O": 1.703}, "bond_order": 0.96, "relaxed_force_constant_N_per_m": 474, "ligand's_intrinsic_charge_e": -0.23}], "angles_degrees": {"H–Cr–O": [101, 102, 106], "O–Cr–O": [113, 115, 117]}, "centre's_charge_e": {"intrinsic": 1.33, "Bader": 1.99}, "dipole_moment_D": 4.09, "highest_filled_level_eV": -9.02, "orbital_gap_eV": 5.58, "zero_point_energy_kJ_per_mol": 297.4, "entropy_at_298_K_J_per_mol_K": 390, "strongest_harmonic_infrared_bands_[cm⁻¹,km/mol]": [[1005, 108], [1120, 185], [1133, 178], [1149, 164], [2026, 40]], "atoms_Å": "Cr 0.000 0.000 0.000; O 0.482 -1.061 -1.019; O 0.963 0.175 1.200; H -1.184 -0.740 0.683; C 0.684 3.389 -0.473; C -0.690 2.783 -0.279; C -1.197 2.911 1.140; O -0.656 1.414 -0.687; H 1.026 3.253 -1.499; H 1.402 2.921 0.204; H 0.651 4.457 -0.257; H -1.397 3.252 -0.970; H -2.172 2.434 1.247; H -1.300 3.965 1.404; H -0.498 2.449 1.840"}}, {"species": "Me2CO", "name": "acetone", "formula": "C3H6O", "smiles": "CC(C)=O", "spin": "singlet"}], "run_times": ["search over shapes, conformers and spins, with the learned potential OrbMol-v2, 3 runs (10 to 25 atoms): 17 to 183 s each on 4 vCPUs (AMD EPYC, Intel Xeon).", "PBE0-D3(BJ) relaxations and vibrations, in the DFT code (25 atoms): 288 s on 16 vCPUs (AMD EPYC).", "single points in four functionals, with PBE0's charges and bond orders, in the DFT code, 2 runs (25 atoms): 75 to 96 s each on 16 vCPUs (AMD EPYC).", "PBE0-D3(BJ) relaxations and vibrations, in the DFT code (15 atoms): 157 s on 8 vCPUs (AMD EPYC).", "single points in four functionals, with PBE0's charges and bond orders, in the DFT code (15 atoms): 61 s on 8 vCPUs (AMD EPYC).", "PBE0-D3(BJ) relaxations and vibrations, in the DFT code (10 atoms): 15 s on 4 vCPUs (AMD EPYC).", "single points in four functionals, with PBE0's charges and bond orders, in the DFT code (10 atoms): 29 s on 4 vCPUs (AMD EPYC).", "CCSD(T) in a triple-zeta basis, and MP2 in a quadruple-zeta one, in the DFT code, 2 runs (25 atoms): 69 to 84 s each on one H200.", "CCSD(T) in a triple-zeta basis, and MP2 in a quadruple-zeta one, in the DFT code (15 atoms): 329 s on 16 vCPUs (AMD EPYC).", "CCSD(T) in a triple-zeta basis, and MP2 in a quadruple-zeta one, in the DFT code (10 atoms): 11 s on 8 vCPUs (AMD EPYC).", "search for the saddle point, with the learned potential OrbMol-v2 (25 atoms): 472 s on 4 vCPUs (AMD EPYC).", "PBE0-D3(BJ) saddle search and vibrations, in the DFT code (25 atoms): 400 s on 16 vCPUs (AMD EPYC)."]}